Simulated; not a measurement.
{"formula": "Mg2SnO4", "space_group": "Pbam", "property": "electric field gradients and quadrupole couplings", "method": {"name": "r²SCAN", "program": "dft", "known_error": "In our tests on 74 crystals, 83 quadrupole couplings of various elements lay typically 10% from the measured ones, and within 25% four times in five, though small ones can be far off."}, "notes": ["The gradients are for atoms at rest. Vzz is the tensor's principal value of largest size. A coupling is the size of eQVzz/h, for the isotope's tabulated quadrupole moment Q (Stone, IAEA, INDC(NDS)-0833, 2021). A site's number counts its element's sites in the structure's order.", "Spin–orbit coupling is left out, which can move the gradients at and beside Sn. In our tests it moved some heavy elements' by next to nothing, and Bi's in Bi₂Se₃ by over half.", "The remaining notes are on the crystal's structure and ground state.", "The gap in r²SCAN is typically 20 to 30% too narrow, by our tests."], "caution": "Some of these results are doubtful; see the notes after them.", "values": {"sites": {"Mg": {"Vzz_1e21_V_per_m2": 1.31, "asymmetry": 0.94, "Vzz_axis": "at 73° to its shortest bond (to O)", "isotope": "25Mg", "quadrupole_coupling_size_MHz": 6.29, "highest_NQR_line_MHz": 1.68}, "Sn": {"Vzz_1e21_V_per_m2": 5.46, "asymmetry": 0.69}, "O1": {"Vzz_1e21_V_per_m2": -5.51, "asymmetry": 0.32, "isotope": "17O", "quadrupole_coupling_size_MHz": 3.41, "highest_NQR_line_MHz": 1.0}, "O2": {"Vzz_1e21_V_per_m2": 3.76, "asymmetry": 0.23, "isotope": "17O", "quadrupole_coupling_size_MHz": 2.33, "highest_NQR_line_MHz": 0.691}}}, "structure": {"cell": {"a": 5.149, "b": 9.828, "c": 3.069}, "sites": [["Mg", "4g", 0.0191, 0.288, 0], ["Sn", "2b", 0, 0, 0.5], ["O", "4g", 0.2097, 0.0886, 0], ["O", "4h", 0.2196, 0.8243, 0.5]], "relaxed_in": "r²SCAN", "starting_structure": "a calculated one from the Alexandria database"}, "ground_state": {"method": "r²SCAN", "program": "dft", "energy_above_hull_meV_per_atom": 43, "magnetic_order": "none"}, "notes_on_the_results": {"notes": ["Where the asymmetry is near 1, Vzz's sign and axis say little.", "The remaining notes are on the crystal's structure and ground state.", "The crystal lies 43 meV per atom above another structure of this formula, one from Alexandria in space group P4_122."]}, "run_times": {"this_property": ["r²SCAN single point with electric field gradients (14 atoms, 252 k-points): 11 s on 4 vCPUs (AMD EPYC)."]}}